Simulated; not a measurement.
{"material": "amorphous Al₆₉Si₃₁ oxide", "nominal_atomic_percent": {"Al": 25.99, "O": 62.34, "Si": 11.68}, "how_its_cells_were_made": "The learned potential PET-MAD-S 1.6 cooled 6 melts of about 100 atoms (starting temperature 3700 to 4400 K) at 81 to 96 K/ps, with its pressure corrected to DFT's, to 45% of their starting temperature, and then to 300 K in a few ps. VASP, in r²SCAN+rVV10 without spin, then relaxed each glass's atoms and volume at 0 K. Springs kept the hot anions from pairing. So fast a quench leaves more disorder than a real glass has, and the composition may really crystallise or unmix.", "cell": "Number 2 of 6. One cell's values scatter about the glass's.", "atoms_in_the_cell": {"Al": 26, "O": 63, "Si": 12}, "structure": {"method": "A learned potential's quench, last relaxed in r²SCAN+rVV10 by our DFT code.", "cubic_cell_side_angstrom": 10.613, "positions_angstrom": {"Al": [[1.97, 0.21, 2.35], [0.17, 8.0, 3.21], [9.92, 10.49, 2.83], [1.09, 9.41, 5.35], [9.34, 5.68, 4.89], [7.66, 6.07, 6.94], [6.84, 3.44, 5.26], [5.89, 10.39, 9.39], [2.01, 3.95, 10.01], [6.3, 9.19, 6.96], [6.04, 7.94, 1.13], [7.82, 0.98, 7.29], [1.28, 6.86, 0.49], [0.28, 2.94, 1.86], [0.87, 8.56, 8.07], [5.01, 2.17, 6.78], [9.63, 4.38, 10.03], [8.15, 1.67, 10.35], [4.35, 5.31, 5.21], [3.71, 10.02, 7.35], [6.81, 3.8, 0.75], [2.0, 0.69, 9.53], [2.46, 1.51, 5.2], [8.51, 8.74, 5.45], [1.78, 6.41, 5.62], [3.55, 9.61, 0.28]], "O": [[8.02, 6.59, 8.54], [1.88, 4.74, 8.48], [1.56, 3.76, 2.69], [8.4, 0.64, 3.09], [8.0, 4.73, 5.71], [4.67, 8.38, 7.18], [9.61, 0.78, 10.51], [0.45, 1.27, 2.39], [6.77, 2.09, 6.41], [2.21, 0.26, 0.62], [0.86, 6.84, 7.1], [10.45, 9.59, 6.87], [2.82, 7.92, 0.15], [5.3, 9.25, 0.11], [9.24, 6.32, 3.25], [5.19, 3.71, 0.14], [7.19, 2.03, 1.24], [5.11, 1.11, 10.27], [9.2, 8.86, 9.45], [5.72, 0.69, 3.06], [7.53, 7.66, 0.35], [2.21, 9.17, 6.83], [3.34, 10.18, 9.08], [4.25, 6.48, 9.05], [6.72, 8.29, 5.4], [6.28, 8.42, 2.77], [3.12, 0.87, 3.67], [2.91, 2.46, 9.96], [1.06, 9.72, 3.42], [6.76, 8.83, 8.67], [0.74, 7.08, 9.4], [7.03, 2.87, 3.67], [8.16, 3.44, 10.11], [9.48, 9.06, 4.04], [0.42, 5.11, 4.99], [0.96, 0.63, 5.53], [9.77, 5.7, 0.6], [9.96, 4.92, 8.42], [0.44, 3.42, 0.09], [1.22, 1.22, 8.07], [10.09, 9.38, 1.39], [7.85, 10.01, 6.52], [7.4, 0.83, 9.02], [2.75, 5.42, 4.38], [5.89, 6.05, 6.96], [7.4, 5.11, 1.67], [9.44, 1.53, 7.04], [5.07, 3.72, 5.55], [3.63, 9.73, 2.12], [9.49, 3.8, 2.4], [5.45, 0.04, 7.58], [0.8, 9.74, 9.49], [4.83, 2.92, 8.29], [1.05, 7.73, 4.78], [4.58, 9.32, 4.51], [8.87, 7.05, 5.96], [4.95, 6.58, 1.01], [3.41, 6.19, 6.53], [3.67, 1.04, 6.34], [2.04, 3.13, 5.24], [2.53, 5.47, 0.27], [5.14, 6.55, 4.31], [1.01, 7.07, 2.11]], "Si": [[7.12, 1.53, 2.82], [3.77, 6.56, 10.6], [1.63, 4.25, 4.19], [4.56, 6.79, 7.52], [4.41, 10.44, 3.33], [7.87, 7.9, 9.44], [5.64, 8.04, 4.18], [0.16, 0.67, 7.01], [8.97, 5.29, 1.98], [0.69, 5.79, 8.33], [10.05, 9.83, 10.44], [4.58, 2.54, 9.82]]}}, "density": {"method": "The volume that VASP's r²SCAN+rVV10 gave after the learned potential's quench.", "known_error": "It was 4% from the measured density (root mean square) in 45 oxide glasses and dense films.", "g_per_cm3": 2.84}, "thermal_conductivity": {"method": "Calculated by the harmonic theory of Allen and Feldman, in r²SCAN+rVV10 without spin, by our plane-wave PAW DFT code. That relaxed the cell's atoms again at its volume, to 0.003 eV/Å, and found its force constants by perturbation theory, at 500 eV and Γ. They were interpolated to 4×4×4 wavevectors, with the long-ranged forces of the Born charges. A mode's diffusivity sums its couplings to the others by the heat flux, and we gave that sum's delta function a Gaussian's standard deviation of 1.5 meV, which is four spacings of the lower half of the modes. The modes have Bose–Einstein statistics, and the structure is frozen at every temperature. Anharmonicity, the long free paths of sound waves, any electrons' heat and a film's interfaces are left out.", "known_error": "It usually reads low, and it failed its check on films. For about 55 bulk oxide glasses at room temperature, it gave a median 0.8 of the measured value, and 0.65 to 1.1 for eight in ten. About a quarter of those were measured as diffusivities, which we multiplied by our own heat capacities. For 19 oxide and nitride films the median was 0.8 too, but that range was 0.5 to 1.6, and it predicted the changes between one laboratory's films no better than assuming none. In–Zn and In–Ga–Zn oxides read 0.45 to 0.75, and no oxide of Hf or Zr could be checked. Other temperatures are nearly unchecked, and the cold values can be much lower still, as Si₃N₄'s was at 100 K.", "cautions": ["Some of these results are doubtful; see the notes after them."], "at_300_k_w_per_m_k": 1.16, "along_x_y_and_z_at_300_k_w_per_m_k": [1.27, 0.995, 1.22], "by_temperature_w_per_m_k": {"100 K": 0.488, "150 K": 0.736, "200 K": 0.922, "250 K": 1.06, "300 K": 1.16, "400 K": 1.3, "500 K": 1.38, "600 K": 1.43}, "notes_on_the_results": {"cautions": ["In this cell, some interpolated modes away from Γ are imaginary, and are left out."]}}, "dielectric_response": {"method": "Perturbation theory in r²SCAN+rVV10 by our DFT code, on a shifted 2×2×2 mesh, with the ions' part from the harmonic modes at Γ. One soft mode can dominate that part in a cell.", "known_error": "These weren't themselves checked against measurements. In 356 oxide cells both constants were a median 2% above those of a method in VASP, whose static constant erred by about 25% against measured oxides. That one was 1.6 to 1.8 times too high for five of nine films with much La or Zr, and only 0.4 to 0.6 of the four highest measured constants, those of Nb₂O₅, SrTa₂O₆, LaLuO₃ and a bismuth borate.", "electronic_dielectric_constant": 2.58, "static_dielectric_constant": 9.41, "mean_born_charges_e": {"Al": 2.76, "O": -1.73, "Si": 3.1}}, "run_times": ["r²SCAN+rVV10 relaxation, perturbation theory with a field and Allen–Feldman sums in our DFT code (101 atoms): 340 s on 16 vCPUs (AMD EPYC)."]}